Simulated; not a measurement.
{"pair": "H–Sc", "atomic_numbers": [1, 21], "series": ["Short-range repulsion between H and another atom", "Short-range repulsion between Sc and another atom"], "about": "The energy of two neutral atoms as they're pushed together, over that of the separate atoms in the same method. It sets how an ion scatters and slows in plasma etching, sputtering and implantation. Each value is that of the lowest electronic state found with the nuclei at rest. A real collision can be too fast to stay in that state, and can eject electrons, and in a solid the neighbours change the last few eV.", "method": "All-electron calculations in PySCF, spin-unrestricted, with scalar relativity (spin-free X2C), Gaussian nuclei, density fitting and no spin–orbit coupling. The basis is Dyall's uncontracted all-electron triple-zeta one, to which we added even-tempered diffuse functions, and d and f functions in its gaps. It has no counterpoise correction. Of the functionals, r²SCAN is the main one, and only ωB97M-V has a term for dispersion.", "search": "At each distance r²SCAN searched the spins and the numbers of filled σ, π, δ and φ orbitals, in the like double-zeta basis, with real orbitals and the symmetry C2v. It moved one electron at a time, tried the neighbouring distances' configurations and orbitals, and tried opposite spins on the two atoms. The other methods ranked up to twelve of its configurations within 2 eV of its lowest, in that basis. Its own lowest few and each of theirs were then run in the triple-zeta basis, where each method gives its lowest. They all start from r²SCAN's orbitals, so they can miss a state that it puts higher or lacks, as where Hartree–Fock would part the two spins further, or slide into another of the same symmetry. No solution's stability was tested, so one may be a saddle point, and too high. For each free atom, up to eight within 2 eV were run in every method. A d-block atom was also run from every high-spin filling of its s and d orbitals, and of their hybrids. Under about 100 eV, Hartree–Fock then made a like search of its own for the pair, and gives the lower of its two results. MP2 and CCSD(T) weren't run on that search's states.", "correlated_methods": "CCSD(T) is unrestricted MP2 in the triple-zeta basis, plus the difference between CCSD(T) and MP2 in the double-zeta one, without its highest empty orbitals. For the pair it's the lowest over the configurations that are lowest in r²SCAN, ωB97M-V or MP2. A run with an amplitude over 0.6 has broken down, and isn't counted, for the pair or for an atom. CCSD(T) also needs the same Hartree–Fock determinant in both bases. So under 100 eV it isn't given where a jump in the difference between their MP2 correlation energies suggests otherwise, as at about 0.2% of points. MP2 and CCSD(T) correlate all 22 electrons.", "formulas": "ZBL, Kr–C and Molière aren't calculations of this pair. They're the general screened Coulomb formulas that simulators of sputtering and implantation use, with the last two on Firsov's screening length, as in SDTrimSP's manual (Mutzke et al., report IPP 2019-02).", "numerical_checks": "A sample of 89 pairs was searched again, about twice as widely. Atoms with open d shells are the hardest to search, and there is one such atom in 39 of those pairs, and two in 14. Of the sample's 1845 distances, the second search was over 0.05 eV lower at 5 (at worst by 0.08 eV, for Mg–La at 2.2 Å, or 4% of its energy of 2.11 eV), and the first at 4 (at worst by 0.12 eV, for Br–Zr at 2 Å, or 7.1% of its energy of -1.67 eV). At 24 test geometries of 12 pairs, a much finer grid, exact integrals on the same density, and dropping fewer nearly dependent functions each moved r²SCAN's repulsion by at most 0.004 eV, and at most 0.7%.", "lab_check": "This sort of pair hasn't been checked against measurements, which we have only for pairs of noble gases. Pairs of noble gases missed our check against 26 curves of 14 pairs, which were fitted to the scattering of fast beams between 1954 and 1974, and mostly come from one review (Leonas, Sov. Phys. Usp. 15, 266 (1973)). At the middles of those curves, from 0.4 to 78 eV, r²SCAN's closest approach is off by a mean 5.4% (the mark was 5%, the signed mean is +3.7% and the worst 13%), CCSD(T)'s by 5.4% and the ZBL formula's by 9.7%. In its changes between pairs, of a mean 0.61 Å, r²SCAN is off by 21% (the mark was a third), with the right sign in 219 of the 222 over 0.1 Å.", "free_atoms_in_r²SCAN": {"H": {"spin": 1, "highest_filled_level_eV": -8.03}, "Sc": {"spin": 1, "highest_filled_level_eV": -3.69}}, "energies_eV": [{"distance_Å": 0.05, "r²SCAN": 4308.9, "LDA": 4309.2, "PBE0": 4309.6, "ωB97M-V": 4310.1, "Hartree–Fock": 4311.4, "MP2": 4310.3, "CCSD(T)": 4310.2, "ZBL": 4318.3, "Kr–C": 4430.2, "Molière": 4217.5}, {"distance_Å": 0.07, "r²SCAN": 2754.1, "LDA": 2754.2, "PBE0": 2754.6, "ωB97M-V": 2755.2, "Hartree–Fock": 2756.5, "MP2": 2755.4, "CCSD(T)": 2755.3, "ZBL": 2747.5, "Kr–C": 2828.7, "Molière": 2690.2}, {"distance_Å": 0.1, "r²SCAN": 1646.1, "LDA": 1646.1, "PBE0": 1646.6, "ωB97M-V": 1647.1, "Hartree–Fock": 1648.5, "MP2": 1647.3, "CCSD(T)": 1647.2, "ZBL": 1639.7, "Kr–C": 1692.7, "Molière": 1613.4}, {"distance_Å": 0.125, "r²SCAN": 1167.1, "LDA": 1166.9, "PBE0": 1167.6, "ωB97M-V": 1168.1, "Hartree–Fock": 1169.5, "MP2": 1168.2, "CCSD(T)": 1168.1, "ZBL": 1159.9, "Kr–C": 1199.3, "Molière": 1145.5}, {"distance_Å": 0.15, "r²SCAN": 872.2, "LDA": 871.6, "PBE0": 872.4, "ωB97M-V": 872.9, "Hartree–Fock": 874.7, "MP2": 873.0, "CCSD(T)": 873.2, "ZBL": 860.4, "Kr–C": 891.6, "Molière": 852.9}, {"distance_Å": 0.2, "r²SCAN": 540.8, "LDA": 539.8, "PBE0": 540.8, "ωB97M-V": 540.6, "Hartree–Fock": 542.8, "MP2": 540.9, "CCSD(T)": 540.8, "ZBL": 518.9, "Kr–C": 541.8, "Molière": 519.6}, {"distance_Å": 0.25, "r²SCAN": 362.8, "LDA": 361.7, "PBE0": 362.7, "ωB97M-V": 362.5, "Hartree–Fock": 364.6, "MP2": 362.8, "CCSD(T)": 362.7, "ZBL": 338.7, "Kr–C": 357.7, "Molière": 344.5}, {"distance_Å": 0.3, "r²SCAN": 252.7, "LDA": 251.6, "PBE0": 252.4, "ωB97M-V": 252.2, "Hartree–Fock": 254.1, "MP2": 252.6, "CCSD(T)": 252.5, "ZBL": 232.8, "Kr–C": 249.4, "Molière": 242.1}, {"distance_Å": 0.35, "r²SCAN": 179.4, "LDA": 178.5, "PBE0": 179.2, "ωB97M-V": 178.9, "Hartree–Fock": 180.7, "MP2": 179.3, "CCSD(T)": 179.2, "ZBL": 166.1, "Kr–C": 180.6, "Molière": 177.7}, {"distance_Å": 0.4, "r²SCAN": 129.3, "LDA": 128.5, "PBE0": 129.0, "ωB97M-V": 128.7, "Hartree–Fock": 130.4, "MP2": 129.0, "CCSD(T)": 129.0, "ZBL": 121.9, "Kr–C": 134.6, "Molière": 134.7}, {"distance_Å": 0.45, "r²SCAN": 94.4, "LDA": 93.66, "PBE0": 94.17, "ωB97M-V": 93.83, "Hartree–Fock": 95.38, "MP2": 94.15, "CCSD(T)": 94.05, "ZBL": 91.61, "Kr–C": 102.5, "Molière": 104.8}, {"distance_Å": 0.5, "r²SCAN": 69.88, "LDA": 69.16, "PBE0": 69.64, "ωB97M-V": 69.3, "Hartree–Fock": 70.79, "MP2": 69.61, "CCSD(T)": 69.51, "ZBL": 70.16, "Kr–C": 79.48, "Molière": 83.2}, {"distance_Å": 0.6, "r²SCAN": 39.85, "LDA": 39.13, "PBE0": 39.61, "ωB97M-V": 39.31, "Hartree–Fock": 40.75, "MP2": 39.61, "CCSD(T)": 39.52, "ZBL": 43.1, "Kr–C": 49.8, "Molière": 54.85}, {"distance_Å": 0.7, "r²SCAN": 23.79, "LDA": 23.03, "PBE0": 23.57, "ωB97M-V": 23.32, "Hartree–Fock": 24.78, "MP2": 23.61, "CCSD(T)": 23.52, "ZBL": 27.79, "Kr–C": 32.59, "Molière": 37.73}, {"distance_Å": 0.8, "r²SCAN": 14.59, "LDA": 13.81, "PBE0": 14.4, "ωB97M-V": 14.2, "Hartree–Fock": 15.71, "MP2": 14.47, "CCSD(T)": 14.4, "ZBL": 18.6, "Kr–C": 22.06, "Molière": 26.72}, {"distance_Å": 0.9, "r²SCAN": 8.893, "LDA": 8.109, "PBE0": 8.748, "ωB97M-V": 8.591, "Hartree–Fock": 10.16, "MP2": 8.839, "CCSD(T)": 8.781, "ZBL": 12.81, "Kr–C": 15.34, "Molière": 19.31}, {"distance_Å": 1.0, "r²SCAN": 5.134, "LDA": 4.365, "PBE0": 5.028, "ωB97M-V": 4.895, "Hartree–Fock": 6.503, "MP2": 5.121, "CCSD(T)": 5.076, "ZBL": 9.03, "Kr–C": 10.91, "Molière": 14.16}, {"distance_Å": 1.1, "r²SCAN": 2.551, "LDA": 1.81, "PBE0": 2.477, "ωB97M-V": 2.356, "Hartree–Fock": 3.956, "MP2": 2.564, "CCSD(T)": 2.523, "ZBL": 6.487, "Kr–C": 7.909, "Molière": 10.51}, {"distance_Å": 1.2, "r²SCAN": 0.755, "LDA": 0.05, "PBE0": 0.708, "ωB97M-V": 0.59, "Hartree–Fock": 2.147, "MP2": 0.786, "CCSD(T)": 0.74, "ZBL": 4.733, "Kr–C": 5.823, "Molière": 7.866}, {"distance_Å": 1.3, "r²SCAN": -0.476, "LDA": -1.147, "PBE0": -0.503, "ωB97M-V": -0.622, "Hartree–Fock": 0.872, "MP2": -0.433, "CCSD(T)": -0.493, "ZBL": 3.5, "Kr–C": 4.344, "Molière": 5.933}, {"distance_Å": 1.4, "r²SCAN": -1.33, "LDA": -1.935, "PBE0": -1.304, "ωB97M-V": -1.427, "Hartree–Fock": -0.048, "MP2": -1.24, "CCSD(T)": -1.32, "ZBL": 2.619, "Kr–C": 3.277, "Molière": 4.502}], "closest_approach": {"about": "The turning point of a head-on collision with that energy in the centre-of-mass frame, by interpolating each method's energies.", "values": [{"energy_eV": 1, "distance_Å": {"r²SCAN": 1.184, "LDA": 1.141, "PBE0": 1.181, "ωB97M-V": 1.173, "Hartree–Fock": 1.289, "MP2": 1.186, "CCSD(T)": 1.183, "ZBL": 1.759, "Kr–C": 1.856, "Molière": 1.976}, "formulas'_errors_in_%_of_r²SCAN's_distance": {"ZBL": 48.6, "Kr–C": 56.8, "Molière": 66.9}, "of_the_methods_but_Hartree–Fock": {"spread_in_%_of_r²SCAN's_distance": 3.8, "against_ZBL": "all stop the atoms closer together"}}, {"energy_eV": 3, "distance_Å": {"r²SCAN": 1.08, "LDA": 1.049, "PBE0": 1.076, "ωB97M-V": 1.071, "Hartree–Fock": 1.149, "MP2": 1.08, "CCSD(T)": 1.078, "ZBL": 1.353, "Kr–C": 1.432, "Molière": 1.551}, "formulas'_errors_in_%_of_r²SCAN's_distance": {"ZBL": 25.3, "Kr–C": 32.6, "Molière": 43.6}, "of_the_methods_but_Hartree–Fock": {"spread_in_%_of_r²SCAN's_distance": 2.9, "against_ZBL": "all stop the atoms closer together"}}, {"energy_eV": 10, "distance_Å": {"r²SCAN": 0.877, "LDA": 0.862, "PBE0": 0.874, "ωB97M-V": 0.87, "Hartree–Fock": 0.904, "MP2": 0.876, "CCSD(T)": 0.874, "ZBL": 0.97, "Kr–C": 1.027, "Molière": 1.117}, "formulas'_errors_in_%_of_r²SCAN's_distance": {"ZBL": 10.6, "Kr–C": 17.1, "Molière": 27.4}, "of_the_methods_but_Hartree–Fock": {"spread_in_%_of_r²SCAN's_distance": 1.7, "against_ZBL": "all stop the atoms closer together"}}, {"energy_eV": 30, "distance_Å": {"r²SCAN": 0.654, "LDA": 0.649, "PBE0": 0.653, "ωB97M-V": 0.651, "Hartree–Fock": 0.66, "MP2": 0.653, "CCSD(T)": 0.652, "ZBL": 0.682, "Kr–C": 0.721, "Molière": 0.766}, "formulas'_errors_in_%_of_r²SCAN's_distance": {"ZBL": 4.2, "Kr–C": 10.1, "Molière": 17.0}, "of_the_methods_but_Hartree–Fock": {"spread_in_%_of_r²SCAN's_distance": 0.7, "against_ZBL": "all stop the atoms closer together"}}, {"energy_eV": 100, "distance_Å": {"r²SCAN": 0.4407, "LDA": 0.4395, "PBE0": 0.4403, "ωB97M-V": 0.4397, "Hartree–Fock": 0.4423, "MP2": 0.4403, "CCSD(T)": 0.4401, "ZBL": 0.4343, "Kr–C": 0.4547, "Molière": 0.4598}, "formulas'_errors_in_%_of_r²SCAN's_distance": {"ZBL": -1.4, "Kr–C": 3.2, "Molière": 4.4}, "of_the_methods_but_Hartree–Fock": {"spread_in_%_of_r²SCAN's_distance": 0.3, "against_ZBL": "all stop the atoms farther apart"}}, {"energy_eV": 300, "distance_Å": {"r²SCAN": 0.2758, "LDA": 0.2753, "PBE0": 0.2757, "ωB97M-V": 0.2756, "Hartree–Fock": 0.2766, "MP2": 0.2758, "CCSD(T)": 0.2757, "ZBL": 0.2655, "Kr–C": 0.2736, "Molière": 0.2688}, "formulas'_errors_in_%_of_r²SCAN's_distance": {"ZBL": -3.7, "Kr–C": -0.8, "Molière": -2.5}, "of_the_methods_but_Hartree–Fock": {"spread_in_%_of_r²SCAN's_distance": 0.2, "against_ZBL": "all stop the atoms farther apart"}}, {"energy_eV": 1000, "distance_Å": {"r²SCAN": 0.1378, "LDA": 0.1378, "PBE0": 0.1378, "ωB97M-V": 0.1379, "Hartree–Fock": 0.138, "MP2": 0.1379, "CCSD(T)": 0.1379, "ZBL": 0.137, "Kr–C": 0.1399, "Molière": 0.1361}, "formulas'_errors_in_%_of_r²SCAN's_distance": {"ZBL": -0.6, "Kr–C": 1.5, "Molière": -1.2}, "of_the_methods_but_Hartree–Fock": {"spread_in_%_of_r²SCAN's_distance": 0.1, "against_ZBL": "all stop the atoms farther apart"}}, {"energy_eV": 3000, "distance_Å": {"r²SCAN": 0.0658, "LDA": 0.0658, "PBE0": 0.0658, "ωB97M-V": 0.0658, "Hartree–Fock": 0.0658, "MP2": 0.0658, "CCSD(T)": 0.0658, "ZBL": 0.0657, "Kr–C": 0.0671, "Molière": 0.0646}, "formulas'_errors_in_%_of_r²SCAN's_distance": {"ZBL": -0.1, "Kr–C": 2.0, "Molière": -1.7}, "of_the_methods_but_Hartree–Fock": {"spread_in_%_of_r²SCAN's_distance": 0.0, "against_ZBL": "all stop the atoms farther apart"}}]}, "momentum_transfer_cross_section": {"about": "The classical scattering integral of 1 − cos θ over the impact area, at that energy in the centre-of-mass frame, by our own quadrature. A calculated curve counts only where it's positive, so the pair's attraction is left out. The nuclear stopping is the energy that the moving atom loses to one at rest, integrated over the impact area, and so is that area times half its loss in a head-on collision. It's for the elements' mean masses, and leaves out electronic stopping.", "values": [{"energy_eV": 100, "area_Å²": {"r²SCAN": 0.811, "LDA": 0.805, "PBE0": 0.809, "ωB97M-V": 0.806, "Hartree–Fock": 0.817, "MP2": 0.809, "CCSD(T)": 0.808, "ZBL": 0.817, "Kr–C": 0.905, "Molière": 0.972}, "formulas'_errors_in_%_of_r²SCAN's_area": {"ZBL": 0.7, "Kr–C": 11.6, "Molière": 19.8}, "nuclear_stopping": {"H on Sc": {"energy_in_the_laboratory_eV": 102, "eV_Å²": {"r²SCAN": 3.56, "ZBL": 3.58}}, "Sc on H": {"energy_in_the_laboratory_eV": 4560, "eV_Å²": {"r²SCAN": 159.0, "ZBL": 160.0}}}}, {"energy_eV": 300, "area_Å²": {"r²SCAN": 0.354, "LDA": 0.353, "PBE0": 0.354, "ωB97M-V": 0.353, "Hartree–Fock": 0.356, "MP2": 0.354, "CCSD(T)": 0.354, "ZBL": 0.332, "Kr–C": 0.359, "Molière": 0.357}, "formulas'_errors_in_%_of_r²SCAN's_area": {"ZBL": -6.3, "Kr–C": 1.2, "Molière": 0.8}, "nuclear_stopping": {"H on Sc": {"energy_in_the_laboratory_eV": 307, "eV_Å²": {"r²SCAN": 4.66, "ZBL": 4.37}}, "Sc on H": {"energy_in_the_laboratory_eV": 13680, "eV_Å²": {"r²SCAN": 208.0, "ZBL": 195.0}}}}, {"energy_eV": 1000, "area_Å²": {"r²SCAN": 0.106, "LDA": 0.106, "PBE0": 0.106, "ωB97M-V": 0.106, "Hartree–Fock": 0.107, "MP2": 0.106, "CCSD(T)": 0.106, "ZBL": 0.101, "Kr–C": 0.107, "Molière": 0.102}, "formulas'_errors_in_%_of_r²SCAN's_area": {"ZBL": -4.7, "Kr–C": 0.3, "Molière": -3.8}, "nuclear_stopping": {"H on Sc": {"energy_in_the_laboratory_eV": 1022, "eV_Å²": {"r²SCAN": 4.67, "ZBL": 4.45}}, "Sc on H": {"energy_in_the_laboratory_eV": 45599, "eV_Å²": {"r²SCAN": 208.0, "ZBL": 198.0}}}}, {"energy_eV": 3000, "area_Å²": {"r²SCAN": 0.0281, "LDA": 0.0281, "PBE0": 0.0281, "ωB97M-V": 0.0281, "Hartree–Fock": 0.0282, "MP2": 0.0282, "CCSD(T)": 0.0281, "ZBL": 0.0276, "Kr–C": 0.0289, "Molière": 0.0272}, "formulas'_errors_in_%_of_r²SCAN's_area": {"ZBL": -1.8, "Kr–C": 2.7, "Molière": -3.3}, "nuclear_stopping": {"H on Sc": {"energy_in_the_laboratory_eV": 3067, "eV_Å²": {"r²SCAN": 3.7, "ZBL": 3.64}}, "Sc on H": {"energy_in_the_laboratory_eV": 136797, "eV_Å²": {"r²SCAN": 165.0, "ZBL": 162.0}}}}]}, "electronic_states": {"about": "In r²SCAN. The screening is the energy as a share of the bare nuclei's repulsion. The spin is the excess of electrons with one spin over those with the other, or 2S. Where S² is well over S(S + 1), the determinant mixes several spin states, and its spin needn't be the true ground state's. Other methods' spins are given where their lowest configuration's differs. A dipole is positive if the second atom's end is. The next configuration's energy is over the lowest's, and is given only where one that was run lies within 1 eV. It has to differ in its numbers of σ, π, δ or φ electrons, or of doubly filled orbitals.", "values": [{"distance_Å": 0.05, "screening": 0.712, "electrons": "12 σ, 9 π, 1 δ", "spin": 4, "S²": 6.0, "highest_filled_level_eV": -2.88, "dipole_D": 0.36, "spin_in_other_methods": {"ωB97M-V": 2, "Hartree–Fock": 2, "MP2": 2, "CCSD(T)": 2}, "next_configuration_eV": 0.02, "starts_tried": 26}, {"distance_Å": 0.07, "screening": 0.638, "electrons": "12 σ, 9 π, 1 δ", "spin": 4, "S²": 6.0, "highest_filled_level_eV": -2.87, "dipole_D": 0.51, "spin_in_other_methods": {"ωB97M-V": 2, "Hartree–Fock": 2, "MP2": 2, "CCSD(T)": 2}, "next_configuration_eV": 0.06, "starts_tried": 27}, {"distance_Å": 0.1, "screening": 0.544, "electrons": "12 σ, 9 π, 1 δ", "spin": 4, "S²": 6.0, "highest_filled_level_eV": -2.84, "dipole_D": 0.56, "spin_in_other_methods": {"ωB97M-V": 2, "Hartree–Fock": 2, "MP2": 2, "CCSD(T)": 2}, "next_configuration_eV": 0.23, "starts_tried": 22}, {"distance_Å": 0.125, "screening": 0.482, "electrons": "12 σ, 9 π, 1 δ", "spin": 4, "S²": 6.0, "highest_filled_level_eV": -2.78, "dipole_D": 0.49, "spin_in_other_methods": {"ωB97M-V": 2, "Hartree–Fock": 2, "MP2": 2, "CCSD(T)": 2}, "next_configuration_eV": 0.34, "starts_tried": 22}, {"distance_Å": 0.15, "screening": 0.433, "electrons": "12 σ, 9 π, 1 δ", "spin": 4, "S²": 6.0, "highest_filled_level_eV": -2.71, "dipole_D": 0.38, "next_configuration_eV": 0.14, "starts_tried": 23}, {"distance_Å": 0.2, "screening": 0.358, "electrons": "13 σ, 9 π", "spin": 2, "S²": 2.19, "highest_filled_level_eV": -3.04, "dipole_D": 0.33, "spin_in_other_methods": {"PBE0": 0, "ωB97M-V": 0, "Hartree–Fock": 0, "MP2": 0, "CCSD(T)": 0}, "next_configuration_eV": 0.26, "starts_tried": 18}, {"distance_Å": 0.25, "screening": 0.3, "electrons": "13 σ, 9 π", "spin": 2, "S²": 2.03, "highest_filled_level_eV": -2.63, "dipole_D": 0.1, "spin_in_other_methods": {"PBE0": 0, "ωB97M-V": 0, "Hartree–Fock": 0, "MP2": 0, "CCSD(T)": 0}, "next_configuration_eV": 0.09, "starts_tried": 16}, {"distance_Å": 0.3, "screening": 0.251, "electrons": "13 σ, 9 π", "spin": 2, "S²": 2.01, "highest_filled_level_eV": -2.51, "dipole_D": 0.04, "spin_in_other_methods": {"LDA": 0, "PBE0": 0, "ωB97M-V": 0, "Hartree–Fock": 0, "MP2": 0, "CCSD(T)": 0}, "next_configuration_eV": 0.04, "starts_tried": 15}, {"distance_Å": 0.35, "screening": 0.208, "electrons": "13 σ, 9 π", "spin": 2, "S²": 2.01, "highest_filled_level_eV": -2.49, "dipole_D": 0.09, "spin_in_other_methods": {"LDA": 0, "PBE0": 0, "ωB97M-V": 0, "Hartree–Fock": 0, "MP2": 0, "CCSD(T)": 0}, "next_configuration_eV": 0.01, "starts_tried": 15}, {"distance_Å": 0.4, "screening": 0.171, "electrons": "14 σ, 8 π", "spin": 0, "S²": 0.0, "highest_filled_level_eV": -4.1, "dipole_D": 0.74, "next_configuration_eV": 0.04, "starts_tried": 15}, {"distance_Å": 0.45, "screening": 0.14, "electrons": "14 σ, 8 π", "spin": 0, "S²": 0.0, "highest_filled_level_eV": -4.13, "dipole_D": 0.85, "next_configuration_eV": 0.12, "starts_tried": 15}, {"distance_Å": 0.5, "screening": 0.116, "electrons": "14 σ, 8 π", "spin": 0, "S²": 0.0, "highest_filled_level_eV": -4.16, "dipole_D": 0.98, "next_configuration_eV": 0.25, "starts_tried": 15}, {"distance_Å": 0.6, "screening": 0.0791, "electrons": "14 σ, 8 π", "spin": 0, "S²": 0.0, "highest_filled_level_eV": -4.23, "dipole_D": 1.25, "next_configuration_eV": 0.57, "starts_tried": 13}, {"distance_Å": 0.7, "screening": 0.0551, "electrons": "14 σ, 8 π", "spin": 0, "S²": 0.0, "highest_filled_level_eV": -4.25, "dipole_D": 1.44, "next_configuration_eV": 0.79, "starts_tried": 13}, {"distance_Å": 0.8, "screening": 0.0386, "electrons": "14 σ, 8 π", "spin": 0, "S²": 0.0, "highest_filled_level_eV": -4.18, "dipole_D": 1.5, "next_configuration_eV": 0.78, "starts_tried": 13}, {"distance_Å": 0.9, "screening": 0.0265, "electrons": "14 σ, 8 π", "spin": 0, "S²": 0.0, "highest_filled_level_eV": -4.09, "dipole_D": 1.42, "next_configuration_eV": 0.7, "starts_tried": 12}, {"distance_Å": 1.0, "screening": 0.017, "electrons": "14 σ, 8 π", "spin": 0, "S²": 0.0, "highest_filled_level_eV": -4.01, "dipole_D": 1.25, "next_configuration_eV": 0.6, "starts_tried": 12}, {"distance_Å": 1.1, "screening": 0.00928, "electrons": "14 σ, 8 π", "spin": 0, "S²": 0.0, "highest_filled_level_eV": -3.96, "dipole_D": 1.08, "next_configuration_eV": 0.43, "starts_tried": 12}, {"distance_Å": 1.2, "screening": 0.003, "electrons": "14 σ, 8 π", "spin": 0, "S²": 0.0, "highest_filled_level_eV": -3.93, "dipole_D": 0.99, "next_configuration_eV": 0.26, "starts_tried": 14}, {"distance_Å": 1.3, "screening": -0.00205, "electrons": "14 σ, 8 π", "spin": 0, "S²": 0.0, "highest_filled_level_eV": -3.93, "dipole_D": 0.98, "next_configuration_eV": 0.1, "starts_tried": 14}, {"distance_Å": 1.4, "screening": -0.00616, "electrons": "13 σ, 8 π, 1 δ", "spin": 2, "S²": 2.0, "highest_filled_level_eV": -2.56, "dipole_D": 1.81, "spin_in_other_methods": {"LDA": 0, "PBE0": 0, "ωB97M-V": 0, "Hartree–Fock": 0, "MP2": 0, "CCSD(T)": 0}, "next_configuration_eV": 0.04, "starts_tried": 16}]}, "convergence_with_the_basis": [{"distance_Å": 0.07, "r²SCAN_eV": {"double_zeta": 2754.8, "triple_zeta": 2754.1, "quadruple_zeta": 2754.0}, "triple_over_quadruple_in_%": 0.0}, {"distance_Å": 0.3, "r²SCAN_eV": {"double_zeta": 252.9, "triple_zeta": 252.7, "quadruple_zeta": 252.6}, "triple_over_quadruple_in_%": 0.0}, {"distance_Å": 0.7, "r²SCAN_eV": {"double_zeta": 24.05, "triple_zeta": 23.79, "quadruple_zeta": 23.73}, "triple_over_quadruple_in_%": 0.2}, {"distance_Å": 1.1, "r²SCAN_eV": {"double_zeta": 2.62, "triple_zeta": 2.551, "quadruple_zeta": 2.549}, "triple_over_quadruple_in_%": 0.1}], "against_VASP": {"about": "How close VASP's PAW files can come. These are other runs than those above: r²SCAN without spin and with Fermi smearing of 0.3 eV, for the pair and its atoms, so that both codes treat spin and occupations alike. The values are free energies. VASP had its PBE-made files, a cubic box of 11 Å and the stated cutoff. Its error is against PySCF with all electrons, and includes those of its frozen cores, its overlapping spheres, its cutoff and its box, and that of PySCF's basis. The box's reached 3.5% in tests with Cs, at 3 eV. VASP's error is given as a percentage only where the all-electron repulsion is over 3 eV. A null is a run that didn't converge or finish, as VASP's may not where its spheres overlap far.", "values": [{"distance_Å": 0.3, "all_electrons_eV": 251.5, "VASP_eV": {"H and Sc at 400 eV": 100.9, "H and Sc_sv at 400 eV": 266.5, "H_h_GW and Sc_sv_GW at 900 eV": 252.1}, "error_in_%": {"H and Sc at 400 eV": -59.9, "H and Sc_sv at 400 eV": 6.0, "H_h_GW and Sc_sv_GW at 900 eV": 0.2}}, {"distance_Å": 0.35, "all_electrons_eV": 178.3, "VASP_eV": {"H and Sc at 400 eV": 81.0, "H and Sc_sv at 400 eV": 198.3, "H_h_GW and Sc_sv_GW at 900 eV": 184.5}, "error_in_%": {"H and Sc at 400 eV": -54.6, "H and Sc_sv at 400 eV": 11.3, "H_h_GW and Sc_sv_GW at 900 eV": 3.5}}, {"distance_Å": 0.4, "all_electrons_eV": 128.1, "VASP_eV": {"H and Sc at 400 eV": 66.15, "H and Sc_sv at 400 eV": 149.6, "H_h_GW and Sc_sv_GW at 900 eV": 136.2}, "error_in_%": {"H and Sc at 400 eV": -48.4, "H and Sc_sv at 400 eV": 16.7, "H_h_GW and Sc_sv_GW at 900 eV": 6.3}}, {"distance_Å": 0.45, "all_electrons_eV": 93.31, "VASP_eV": {"H and Sc at 400 eV": 54.68, "H and Sc_sv at 400 eV": 113.8, "H_h_GW and Sc_sv_GW at 900 eV": 101.0}, "error_in_%": {"H and Sc at 400 eV": -41.4, "H and Sc_sv at 400 eV": 22.0, "H_h_GW and Sc_sv_GW at 900 eV": 8.2}}, {"distance_Å": 0.5, "all_electrons_eV": 68.82, "VASP_eV": {"H and Sc at 400 eV": 45.57, "H and Sc_sv at 400 eV": 87.12, "H_h_GW and Sc_sv_GW at 900 eV": 75.02}, "error_in_%": {"H and Sc at 400 eV": -33.8, "H and Sc_sv at 400 eV": 26.6, "H_h_GW and Sc_sv_GW at 900 eV": 9.0}}, {"distance_Å": 0.6, "all_electrons_eV": 38.87, "VASP_eV": {"H and Sc at 400 eV": 31.98, "H and Sc_sv at 400 eV": 51.41, "H_h_GW and Sc_sv_GW at 900 eV": 41.76}, "error_in_%": {"H and Sc at 400 eV": -17.7, "H and Sc_sv at 400 eV": 32.3, "H_h_GW and Sc_sv_GW at 900 eV": 7.4}}, {"distance_Å": 0.7, "all_electrons_eV": 22.85, "VASP_eV": {"H and Sc at 400 eV": 22.25, "H and Sc_sv at 400 eV": 30.24, "H_h_GW and Sc_sv_GW at 900 eV": 23.8}, "error_in_%": {"H and Sc at 400 eV": -2.6, "H and Sc_sv at 400 eV": 32.4, "H_h_GW and Sc_sv_GW at 900 eV": 4.2}}, {"distance_Å": 0.8, "all_electrons_eV": 13.66, "VASP_eV": {"H and Sc at 400 eV": 14.92, "H and Sc_sv at 400 eV": 17.44, "H_h_GW and Sc_sv_GW at 900 eV": 13.88}, "error_in_%": {"H and Sc at 400 eV": 9.2, "H and Sc_sv at 400 eV": 27.7, "H_h_GW and Sc_sv_GW at 900 eV": 1.7}}, {"distance_Å": 0.9, "all_electrons_eV": 7.953, "VASP_eV": {"H and Sc at 400 eV": 9.31, "H and Sc_sv at 400 eV": 9.641, "H_h_GW and Sc_sv_GW at 900 eV": 7.989}, "error_in_%": {"H and Sc at 400 eV": 17.1, "H and Sc_sv at 400 eV": 21.2, "H_h_GW and Sc_sv_GW at 900 eV": 0.4}}, {"distance_Å": 1.0, "all_electrons_eV": 4.171, "VASP_eV": {"H and Sc at 400 eV": 5.125, "H and Sc_sv at 400 eV": 4.854, "H_h_GW and Sc_sv_GW at 900 eV": 4.17}, "error_in_%": {"H and Sc at 400 eV": 22.8, "H and Sc_sv at 400 eV": 16.4, "H_h_GW and Sc_sv_GW at 900 eV": 0.0}}, {"distance_Å": 1.1, "all_electrons_eV": 1.558, "VASP_eV": {"H and Sc at 400 eV": 2.111, "H and Sc_sv at 400 eV": 1.832, "H_h_GW and Sc_sv_GW at 900 eV": 1.552}}, {"distance_Å": 1.2, "all_electrons_eV": -0.275, "VASP_eV": {"H and Sc at 400 eV": 0.011, "H and Sc_sv at 400 eV": -0.15, "H_h_GW and Sc_sv_GW at 900 eV": -0.279}}, {"distance_Å": 1.3, "all_electrons_eV": -1.546, "VASP_eV": {"H and Sc at 400 eV": -1.413, "H and Sc_sv at 400 eV": -1.477, "H_h_GW and Sc_sv_GW at 900 eV": -1.549}}, {"distance_Å": 1.4, "all_electrons_eV": -2.404, "VASP_eV": {"H and Sc at 400 eV": -2.353, "H and Sc_sv at 400 eV": -2.358, "H_h_GW and Sc_sv_GW at 900 eV": -2.405}}]}, "run_times": ["a free atom's levels in PySCF, in r²SCAN and then Hartree–Fock, to choose its frozen core, 2 runs (1 atoms): 2 to 15 s each on 16 vCPUs (AMD EPYC).", "all-electron runs of a free atom in PySCF: a search of its configurations in r²SCAN, and then LDA, PBE0, ωB97M-V, Hartree–Fock, MP2 and CCSD(T), 2 runs (1 atoms): 9 to 141 s each on 16 vCPUs (AMD EPYC).", "all-electron runs of the pair at each distance in PySCF: a search of its configurations in r²SCAN, and then LDA, PBE0, ωB97M-V, Hartree–Fock, MP2 and CCSD(T) (2 atoms): 1,109 s on 16 vCPUs (AMD EPYC).", "a search of the pair's configurations, in all-electron Hartree–Fock in PySCF (2 atoms): 75 s on 16 vCPUs (AMD EPYC).", "all-electron runs of a free atom in PySCF, from each high-spin filling of its s and d orbitals: r²SCAN, LDA, PBE0, ωB97M-V, Hartree–Fock, MP2 and CCSD(T) (1 atoms): 102 s on 16 vCPUs (AMD EPYC).", "all-electron r²SCAN single points without spin in PySCF, of the pair and its atoms (2 atoms): 37 s on 16 vCPUs (AMD EPYC)."]}